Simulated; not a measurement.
{"formula": "Sr0.5Ba0.5Cu2Ga", "space_group": "R-3m", "property": "random alloy", "of": {"alloy": "Sr1-xBaxCu2Ga", "x": 0.5}, "method": {"name": "r²SCAN on a special quasirandom cell of 64 atoms, at 0 K and without the entropy of mixing", "program": "The DFT code, and icet 4.0 for the arrangement", "known_error": "We have no test on such alloys, and in our tests on eight alloys of two metals, the mixing energy missed the measured or fitted one by 17 meV per atom on average, and by 48 in Cu–Au."}, "notes": ["Neither end member was found to have moments, and the cell was calculated without spin.", "The distances are means over each shared site's 14 nearest atoms.", "The formation energy is relative to bcc Ba, fcc Sr (ferromagnetic in r²SCAN, unlike the real metal; the moments lower that metal by about 8 meV per Sr atom), fcc Cu and α-Ga."], "values": {"mixing_energy_meV_per_atom": 3.3, "interaction_parameter_eV_per_shared_site": 0.052, "formation_energy_eV_per_atom": -0.261, "density_g_per_cm3": 5.93, "volume_Å3_per_atom": 21.64, "volume_above_vegards_law_percent": 0.2, "mean_nearest_neighbour_distances_Å": {"Sr–Cu": 3.34, "Sr–Ga": 3.67, "Ba–Cu": 3.39, "Ba–Ga": 3.72}}, "structure": {"cell": {"a": 4.252, "c": 16.584}, "sites": [[{"Sr": 0.5, "Ba": 0.5}, "3a", 0, 0, 0], ["Cu", "6c", 0, 0, 0.1865], ["Ga", "3b", 0, 0, 0.5]], "relaxed_in": "r²SCAN", "starting_structure": "one between the relaxed SrCu2Ga and BaCu2Ga, both begun in the structure of SrCu2Ga, which is a measured one from the Crystallography Open Database"}, "ground_state": {"method": "r²SCAN", "program": "dft", "energy_above_hull_meV_per_atom": 6}, "notes_on_the_results": {"notes": ["The mixing energy takes the end members on the cell's own k-points, and would be 4.5 meV per atom with them on their usual meshes. In our tests on small cells of metals, the k-points left errors of up to 4 meV per atom in the mixing energy.", "The structure is the supercell's average, in SrCu2Ga's symmetry, and the atoms lie up to 0.15 Å from its sites. A learned potential took the relaxation's first steps, and DFT finished it."]}, "run_times": {"this_property": ["r²SCAN single point, 4 runs (4 atoms): from 3 s (500 k-points, light settings) to 8 s (500 k-points, spin-polarised, light settings) on 4 vCPUs, summing to 24 s.", "r²SCAN relaxation, 2 runs (4 atoms): 19 s (500 k-points, 5 steps) and 24 s (2,560 k-points, 6 steps) on 4 vCPUs.", "r²SCAN single point with band energies (4 atoms, 675 k-points, bands at 264 k-points): 16 s on 4 vCPUs (Intel Xeon Platinum 8375C).", "The learned potential PET-MAD, first guess at the structure, which DFT may not use (4 atoms): 9 s on 4 vCPUs (AMD EPYC).", "r²SCAN single point, 4 runs (4 atoms): from 3 s (320 k-points, light settings) to 5 s (320 k-points, spin-polarised, light settings) on 4 vCPUs (AMD EPYC), summing to 16 s.", "r²SCAN single point, 3 runs: from 14 s (4 atoms, 1,280 k-points) to 4.8 min (64 atoms, 80 k-points) on 16 vCPUs (Intel Xeon), summing to 5.3 min.", "r²SCAN relaxation (4 atoms, 500 k-points, 5 steps): 7 s on 4 vCPUs (AMD EPYC).", "r²SCAN relaxation, 2 runs: 9 s (4 atoms, 2,560 k-points, 5 steps) and 5.8 min (64 atoms, 36 k-points, 4 steps) on 16 vCPUs.", "r²SCAN single point with band energies (4 atoms, 675 k-points, bands at 264 k-points): 14 s on 4 vCPUs (AMD EPYC).", "The learned potential PET-MAD, relaxations of the shaken end members, with the choice of their supercell (64 atoms): 26 s on 4 vCPUs (AMD EPYC).", "icet and the learned potential PET-MAD, search for a special quasirandom structure, and its relaxation to start DFT from (64 atoms): 45 s on 4 vCPUs (AMD EPYC).", "Together these used 3.2 vCPU-hours.", "Its runs, timed or not, include those on its pure end members."]}}